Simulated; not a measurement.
{"formula": "ZrAl2", "space_group": "P6_3/mmc", "property": "relaxed structure and ground state", "method": {"name": "optB86b-vdW", "program": "VASP 6.6.1", "in_general": "The crystal is relaxed with density functional theory in VASP, a plane-wave PAW code, using optB86b-vdW, a nonlocal van der Waals functional, with spin. DFT starts from a learned potential's guess (PET-MAD or PET-OMat) where that lies near the starting structure, and from the starting structure too where the guess goes far. A few collinear magnetic orders are tried wherever a moment survives, and the relaxation keeps the starting symmetry unless such an order lowers it. All this is at 0 K, for perfectly ordered crystals, without zero-point energy, spin–orbit coupling or a Hubbard U. VASP gives the energies, forces and stresses, and our own optimiser moves the atoms and the cell, with the stress corrected for the finite cutoff."}, "structure": {"cell": {"a": 5.275, "c": 8.734}, "sites": [["Zr", "4f", "1/3", "2/3", 0.0647], ["Al", "2a", 0, 0, 0], ["Al", "6h", 0.8291, 0.6582, 0.25]], "relaxed_in": "optB86b-vdW", "starting_structure": "a calculated one from the Materials Project", "before_relaxation": {"space_group": "P6_3/mmc", "cell": {"a": 5.276, "c": 8.739}, "sites": [["Zr", "4f", "1/3", "2/3", 0.0651], ["Al", "2a", 0, 0, 0], ["Al", "6h", 0.8293, 0.6586, 0.25]]}}, "values": {"volume_Å3_per_atom": 17.54, "density_g_per_cm3": 4.58, "formation_energy_eV_per_atom": -0.547, "band_gap_eV": 0.0, "magnetic_order": "none"}, "notes_on_the_results": {"notes": ["Relaxed ZrAl₂: space group P6_3/mmc, 12 atoms in the primitive cell, 17.54 Å³ per atom, 4.58 g/cm³", "Neighbours: Zr has 12 Al (6 at 3.09, 3 at 3.10 and 3 at 3.12 Å) and 4 Zr (1 at 3.24 and 3 at 3.25 Å). Al1 has 6 Al at 2.68 Å and 6 Zr at 3.10 Å [icosahedron]. Al2 has 6 Al (2 at 2.57, 2 at 2.68 and 2 at 2.70 Å) and 6 Zr (4 at 3.09 and 2 at 3.12 Å) [icosahedron].", "Formation energy: −0.547 eV per atom, from hcp Zr (space group P6_3/mmc) and fcc Al (space group Fm-3m).", "Magnetism: no moments. No lower state came from starting with parallel spins.", "Band gap (optB86b-vdW): none, so it is a metal. The density of states at the Fermi level, averaged over about 0.1 eV, is 0.34 per eV per atom."]}, "run_times": {"this_calculation": ["VASP, optB86b-vdW single point, 4 runs (12 atoms): from 38 s (48 k-points, spin-polarised, light settings) to 82 s (144 k-points, spin-polarised, light settings) on 16 vCPUs, summing to 4.0 min.", "The learned potential PET-OMat, finite-difference Hessian to precondition DFT's relaxation, 2 runs (12 atoms): 9 to 11 s each on 4 vCPUs (AMD EPYC).", "VASP, optB86b-vdW relaxation, 2 runs (12 atoms): 2.9 min (320 k-points, 3 steps) and 3.4 min (144 k-points, 4 steps) on 16 vCPUs.", "VASP, optB86b-vdW single point with band energies (12 atoms, 320 k-points, bands at 64 k-points): 96 s on 16 vCPUs (AMD EPYC).", "Together these used 3.2 vCPU-hours."]}}